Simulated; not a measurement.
{"material": "amorphous Si₀.₆Y₀.₄O₁.₅₄N₀.₁₇ on 4H-SiC", "family": "amorphous insulators on GaN and silicon carbide", "design": {"channel": "4H-SiC", "host": "Si", "guest": "Y", "share": 0.4, "nitrogen": 0.1}, "what": "one periodic stack of amorphous Si₀.₆Y₀.₄O₁.₅₄N₀.₁₇ and 4H-SiC(0001), with two interfaces", "formula": "Y16C120H24N8O72Si144", "method": "Quenched from the melt with the learned potential PET-MAD, and partly relaxed in r²SCAN with the channel's inner planes held. The barriers use this stack's line-up, HSE06 edges for the channel, and dielectric-dependent PBE0 edges for the vibrating glass. The channel is two mirrored halves, whose backs are capped with hydrogen and face each other across a gap.", "check_against_measurements": {"summary": "Barriers for holes were compared with 18 photoemission values from three groups, mostly of simple oxides on GaN. A change of insulator within one group's values was 0.63 eV off, against 1.03 eV for predicting no change, but among the metal oxides alone it was hardly better than predicting no change. Barriers for electrons failed the same check (1.6 eV off, no better than no change), and oxynitrides, the interface's own dipole and the other properties are unchecked.", "properties": {"barrier for holes": {"bar": "missed, with an error in a change of 0.63 eV, where 0.5 was allowed and predicting no change gives 1.03", "least_change_taken_as_resolved": "0.65 eV"}}, "failed": {"barrier for electrons": "an error in a change of 1.63 eV, against a bar of 0.50 and 1.60 for predicting no change"}}, "known_limit": "Against 12 measured cases on GaN and SiC, ten of this method's conduction edges were within about 0.8 eV, as often high as low. MgO's was about 3 eV too low, and that of an oxide of Al and Ti 1.5 eV too high. So a change in the barrier for electrons between insulators was no better than predicting none.", "caveats": ["By our own rule, a cell is partly crystallised if its cations' strongest Bragg peak is over half a perfect crystal's. Glassy ones have 0.15 to 0.4 of it, and some lie between.", "The hybrid's gaps of these glasses can miss those of real films by about 2 eV either way. Silica's is 9.9 eV against a measured 8.9 (Afanas'ev and Stesmans, 2000), and MgO's barriers on GaN are 2.3 eV for holes and 0.1 for electrons, against a measured 1.2 and 2.8 (Supardan and colleagues, 2019)."], "against_photoemission": "This very pair wasn't compared. In the check's SiO₂ on 4H-SiC, the insulator's conduction edge over the channel's valence edge is 0.13 eV above one group's measured value, and the barrier for holes is 0.88 eV above one group's measured value. Nitrogen moves the valence edge, and this design may miss by another amount.", "quench_ps": 13.8, "partly_crystallised": false, "strongest_bragg_peak_of_the_cations": 0.211, "barriers_ev": {"electrons": 2.107, "holes": 1.596}, "r2scan_gap_at_one_k_point_ev": 1.661, "largest_force_left_ev_angstrom": 0.053, "structure_from_learned_potential": {"lattice_angstrom": [[9.228, 5.328, 0.0], [-9.228, 5.328, 0.0], [0.0, 0.0, 45.855]], "sites_fractional": [["Si", 0.9987, 0.4927, 0.5967], ["Si", 0.1596, 0.8222, 0.5987], ["Si", 0.9991, 0.0012, 0.5955], ["Si", 0.1676, 0.3321, 0.5998], ["Si", 0.3403, 0.6684, 0.5966], ["Si", 0.3364, 0.1696, 0.5991], ["Si", 0.5022, 0.5006, 0.5983], ["Si", 0.6681, 0.8337, 0.5961], ["Si", 0.4999, 0.9968, 0.5981], ["Si", 0.6685, 0.3357, 0.5972], ["Si", 0.8318, 0.6661, 0.5968], ["Si", 0.8337, 0.1657, 0.5951], ["C", 0.1686, 0.6628, 0.5844], ["C", 0.3303, 0.9958, 0.5866], ["C", 0.1685, 0.1666, 0.5846], ["C", 0.3338, 0.499, 0.5848], ["C", 0.5021, 0.8339, 0.5828], ["C", 0.501, 0.3331, 0.5839], ["C", 0.6674, 0.667, 0.5837], ["C", 0.8333, 0.9992, 0.5823], ["C", 0.6652, 0.1657, 0.5843], ["C", 0.8354, 0.5011, 0.5836], ["C", 0.0002, 0.8331, 0.5843], ["C", 0.0013, 0.3297, 0.5832], ["Si", 0.1672, 0.6661, 0.5428], ["Si", 0.3324, 0.9991, 0.5436], ["Si", 0.1673, 0.1673, 0.543], ["Si", 0.3331, 0.4995, 0.5431], ["Si", 0.5002, 0.8333, 0.5421], ["Si", 0.4999, 0.3333, 0.5429], ["Si", 0.6666, 0.6664, 0.5425], ["Si", 0.8333, 0.9998, 0.5417], ["Si", 0.6659, 0.1664, 0.5426], ["Si", 0.8334, 0.5002, 0.5425], ["Si", 0.0004, 0.8334, 0.5426], ["Si", 0.0007, 0.3328, 0.5424], ["C", 0.1667, 0.5, 0.5291], ["C", 0.3333, 0.8333, 0.5291], ["C", 0.1667, 1.0, 0.5291], ["C", 0.3333, 0.3333, 0.5291], ["C", 0.5, 0.6667, 0.5291], ["C", 0.5, 0.1667, 0.5291], ["C", 0.6667, 0.5, 0.5291], ["C", 0.8333, 0.8333, 0.5291], ["C", 0.6667, 1.0, 0.5291], ["C", 0.8333, 0.3333, 0.5291], ["C", 0.0, 0.6667, 0.5291], ["C", 0.0, 0.1667, 0.5291], ["Si", 0.1667, 0.5, 0.4878], ["Si", 0.3333, 0.8333, 0.4878], ["Si", 0.1667, 1.0, 0.4878], ["Si", 0.3333, 0.3333, 0.4878], ["Si", 0.5, 0.6667, 0.4878], ["Si", 0.5, 0.1667, 0.4878], ["Si", 0.6667, 0.5, 0.4878], ["Si", 0.8333, 0.8333, 0.4878], ["Si", 0.6667, 1.0, 0.4878], ["Si", 0.8333, 0.3333, 0.4878], ["Si", 0.0, 0.6667, 0.4878], ["Si", 0.0, 0.1667, 0.4878], ["C", 0.1667, 0.6667, 0.4741], ["C", 0.3333, 0.0, 0.4741], ["C", 0.1667, 0.1667, 0.4741], ["C", 0.3333, 0.5, 0.4741], ["C", 0.5, 0.8333, 0.4741], ["C", 0.5, 0.3333, 0.4741], ["C", 0.6667, 0.6667, 0.4741], ["C", 0.8333, 0.0, 0.4741], ["C", 0.6667, 0.1667, 0.4741], ["C", 0.8333, 0.5, 0.4741], ["C", 0.0, 0.8333, 0.4741], ["C", 0.0, 0.3333, 0.4741], ["Si", 0.1667, 0.6667, 0.4329], ["Si", 0.3333, 0.0, 0.4329], ["Si", 0.1667, 0.1667, 0.4329], ["Si", 0.3333, 0.5, 0.4329], ["Si", 0.5, 0.8333, 0.4329], ["Si", 0.5, 0.3333, 0.4329], ["Si", 0.6667, 0.6667, 0.4329], ["Si", 0.8333, 0.0, 0.4329], ["Si", 0.6667, 0.1667, 0.4329], ["Si", 0.8333, 0.5, 0.4329], ["Si", 0.0, 0.8333, 0.4329], ["Si", 0.0, 0.3333, 0.4329], ["C", 1.0, 0.5, 0.4193], ["C", 0.1667, 0.8333, 0.4193], ["C", 0.0, 0.0, 0.4193], ["C", 0.1667, 0.3333, 0.4193], ["C", 0.3333, 0.6667, 0.4193], ["C", 0.3333, 0.1667, 0.4193], ["C", 0.5, 0.5, 0.4193], ["C", 0.6667, 0.8333, 0.4193], ["C", 0.5, 1.0, 0.4193], ["C", 0.6667, 0.3333, 0.4193], ["C", 0.8333, 0.6667, 0.4193], ["C", 0.8333, 0.1667, 0.4193], ["Si", 1.0, 0.5, 0.378], ["Si", 0.1667, 0.8333, 0.378], ["Si", 0.0, 0.0, 0.378], ["Si", 0.1667, 0.3333, 0.378], ["Si", 0.3333, 0.6667, 0.378], ["Si", 0.3333, 0.1667, 0.378], ["Si", 0.5, 0.5, 0.378], ["Si", 0.6667, 0.8333, 0.378], ["Si", 0.5, 1.0, 0.378], ["Si", 0.6667, 0.3333, 0.378], ["Si", 0.8333, 0.6667, 0.378], ["Si", 0.8333, 0.1667, 0.378], ["C", 0.1667, 0.6667, 0.3642], ["C", 0.3333, 0.0, 0.3642], ["C", 0.1667, 0.1667, 0.3642], ["C", 0.3333, 0.5, 0.3642], ["C", 0.5, 0.8333, 0.3642], ["C", 0.5, 0.3333, 0.3642], ["C", 0.6667, 0.6667, 0.3642], ["C", 0.8333, 0.0, 0.3642], ["C", 0.6667, 0.1667, 0.3642], ["C", 0.8333, 0.5, 0.3642], ["C", 0.0, 0.8333, 0.3642], ["C", 0.0, 0.3333, 0.3642], ["H", 0.1667, 0.6667, 0.3409], ["H", 0.3333, 0.0, 0.3409], ["H", 0.1667, 0.1667, 0.3409], ["H", 0.3333, 0.5, 0.3409], ["H", 0.5, 0.8333, 0.3409], ["H", 0.5, 0.3333, 0.3409], ["H", 0.6667, 0.6667, 0.3409], ["H", 0.8333, 0.0, 0.3409], ["H", 0.6667, 0.1667, 0.3409], ["H", 0.8333, 0.5, 0.3409], ["H", 0.0, 0.8333, 0.3409], ["H", 0.0, 0.3333, 0.3409], ["Si", 0.003, 0.5081, 0.9972], ["Si", 0.167, 0.8393, 0.0006], ["Si", 0.9947, 0.0039, 0.0001], ["Si", 0.1685, 0.3382, 0.9996], ["Si", 0.3339, 0.6748, 0.0009], ["Si", 0.3332, 0.1732, 0.9999], ["Si", 0.5006, 0.5016, 0.9996], ["Si", 0.664, 0.8327, 0.003], ["Si", 0.5012, 0.0056, 0.0018], ["Si", 0.6711, 0.3398, 0.9989], ["Si", 0.8348, 0.6709, 0.9963], ["Si", 0.8311, 0.1696, 0.0017], ["C", 0.1661, 0.6717, 0.0136], ["C", 0.3338, 0.0057, 0.0136], ["C", 0.1639, 0.1689, 0.0134], ["C", 0.3343, 0.5059, 0.0131], ["C", 0.4997, 0.8379, 0.015], ["C", 0.5014, 0.3362, 0.0136], ["C", 0.6661, 0.6665, 0.0133], ["C", 0.8319, 0.0029, 0.0151], ["C", 0.6665, 0.1709, 0.014], ["C", 0.8369, 0.5055, 0.0126], ["C", 0.0006, 0.8397, 0.0124], ["C", 0.0006, 0.3383, 0.0119], ["Si", 0.1657, 0.667, 0.0549], ["Si", 0.3333, 0.0012, 0.0551], ["Si", 0.1659, 0.1667, 0.0549], ["Si", 0.3337, 0.5012, 0.0547], ["Si", 0.4997, 0.8339, 0.0558], ["Si", 0.5007, 0.3341, 0.0547], ["Si", 0.6666, 0.6655, 0.0547], ["Si", 0.8336, 0.0006, 0.0558], ["Si", 0.6666, 0.1676, 0.0553], ["Si", 0.8343, 0.5014, 0.0539], ["Si", 0.9999, 0.8342, 0.0544], ["Si", 0.0002, 0.3348, 0.0544], ["C", 0.1667, 0.5, 0.0685], ["C", 0.3333, 0.8333, 0.0685], ["C", 0.1667, 1.0, 0.0685], ["C", 0.3333, 0.3333, 0.0685], ["C", 0.5, 0.6667, 0.0685], ["C", 0.5, 0.1667, 0.0685], ["C", 0.6667, 0.5, 0.0685], ["C", 0.8333, 0.8333, 0.0685], ["C", 0.6667, 1.0, 0.0685], ["C", 0.8333, 0.3333, 0.0685], ["C", 0.0, 0.6667, 0.0685], ["C", 0.0, 0.1667, 0.0685], ["Si", 0.1667, 0.5, 0.1098], ["Si", 0.3333, 0.8333, 0.1098], ["Si", 0.1667, 1.0, 0.1098], ["Si", 0.3333, 0.3333, 0.1098], ["Si", 0.5, 0.6667, 0.1098], ["Si", 0.5, 0.1667, 0.1098], ["Si", 0.6667, 0.5, 0.1098], ["Si", 0.8333, 0.8333, 0.1098], ["Si", 0.6667, 1.0, 0.1098], ["Si", 0.8333, 0.3333, 0.1098], ["Si", 0.0, 0.6667, 0.1098], ["Si", 0.0, 0.1667, 0.1098], ["C", 0.1667, 0.6667, 0.1236], ["C", 0.3333, 0.0, 0.1236], ["C", 0.1667, 0.1667, 0.1236], ["C", 0.3333, 0.5, 0.1236], ["C", 0.5, 0.8333, 0.1236], ["C", 0.5, 0.3333, 0.1236], ["C", 0.6667, 0.6667, 0.1236], ["C", 0.8333, 0.0, 0.1236], ["C", 0.6667, 0.1667, 0.1236], ["C", 0.8333, 0.5, 0.1236], ["C", 0.0, 0.8333, 0.1236], ["C", 0.0, 0.3333, 0.1236], ["Si", 0.1667, 0.6667, 0.1647], ["Si", 0.3333, 0.0, 0.1647], ["Si", 0.1667, 0.1667, 0.1647], ["Si", 0.3333, 0.5, 0.1647], ["Si", 0.5, 0.8333, 0.1647], ["Si", 0.5, 0.3333, 0.1647], ["Si", 0.6667, 0.6667, 0.1647], ["Si", 0.8333, 0.0, 0.1647], ["Si", 0.6667, 0.1667, 0.1647], ["Si", 0.8333, 0.5, 0.1647], ["Si", 0.0, 0.8333, 0.1647], ["Si", 0.0, 0.3333, 0.1647], ["C", 1.0, 0.5, 0.1783], ["C", 0.1667, 0.8333, 0.1783], ["C", 0.0, 0.0, 0.1783], ["C", 0.1667, 0.3333, 0.1783], ["C", 0.3333, 0.6667, 0.1783], ["C", 0.3333, 0.1667, 0.1783], ["C", 0.5, 0.5, 0.1783], ["C", 0.6667, 0.8333, 0.1783], ["C", 0.5, 1.0, 0.1783], ["C", 0.6667, 0.3333, 0.1783], ["C", 0.8333, 0.6667, 0.1783], ["C", 0.8333, 0.1667, 0.1783], ["Si", 1.0, 0.5, 0.2196], ["Si", 0.1667, 0.8333, 0.2196], ["Si", 0.0, 0.0, 0.2196], ["Si", 0.1667, 0.3333, 0.2196], ["Si", 0.3333, 0.6667, 0.2196], ["Si", 0.3333, 0.1667, 0.2196], ["Si", 0.5, 0.5, 0.2196], ["Si", 0.6667, 0.8333, 0.2196], ["Si", 0.5, 1.0, 0.2196], ["Si", 0.6667, 0.3333, 0.2196], ["Si", 0.8333, 0.6667, 0.2196], ["Si", 0.8333, 0.1667, 0.2196], ["C", 0.1667, 0.6667, 0.2334], ["C", 0.3333, 0.0, 0.2334], ["C", 0.1667, 0.1667, 0.2334], ["C", 0.3333, 0.5, 0.2334], ["C", 0.5, 0.8333, 0.2334], ["C", 0.5, 0.3333, 0.2334], ["C", 0.6667, 0.6667, 0.2334], ["C", 0.8333, 0.0, 0.2334], ["C", 0.6667, 0.1667, 0.2334], ["C", 0.8333, 0.5, 0.2334], ["C", 0.0, 0.8333, 0.2334], ["C", 0.0, 0.3333, 0.2334], ["H", 0.1667, 0.6667, 0.2567], ["H", 0.3333, 0.0, 0.2567], ["H", 0.1667, 0.1667, 0.2567], ["H", 0.3333, 0.5, 0.2567], ["H", 0.5, 0.8333, 0.2567], ["H", 0.5, 0.3333, 0.2567], ["H", 0.6667, 0.6667, 0.2567], ["H", 0.8333, 0.0, 0.2567], ["H", 0.6667, 0.1667, 0.2567], ["H", 0.8333, 0.5, 0.2567], ["H", 0.0, 0.8333, 0.2567], ["H", 0.0, 0.3333, 0.2567], ["O", 0.6872, 0.489, 0.8781], ["Y", 0.814, 0.3054, 0.6649], ["Y", 0.0041, 0.5145, 0.8148], ["Y", 0.0781, 0.9118, 0.8427], ["Si", 0.8283, 0.0023, 0.6464], ["O", 0.5009, 0.9746, 0.634], ["O", 0.8465, 0.23, 0.7244], ["O", 0.5404, 0.2103, 0.8138], ["O", 0.0441, 0.1558, 0.7816], ["O", 0.4533, 0.2235, 0.7312], ["O", 0.1668, 0.3281, 0.635], ["Si", 0.5486, 0.394, 0.7381], ["O", 0.4852, 0.9941, 0.7242], ["O", 0.4957, 0.7309, 0.9075], ["Y", 0.5442, 0.3844, 0.665], ["Si", 0.8748, 0.3079, 0.8816], ["Si", 0.3387, 0.7152, 0.8996], ["O", 0.2152, 0.2767, 0.8587], ["O", 0.6784, 0.3423, 0.6327], ["Y", 0.6589, 0.0764, 0.833], ["O", 0.6259, 0.3953, 0.7684], ["O", 0.3403, 0.7101, 0.9654], ["O", 0.6807, 0.3335, 0.9641], ["N", 0.8746, 0.3805, 0.9147], ["N", 0.6863, 0.8783, 0.8084], ["Si", 0.4527, 0.1098, 0.7073], ["O", 0.5197, 0.837, 0.6838], ["O", 0.4863, 0.9955, 0.9647], ["O", 0.0304, 0.5215, 0.9619], ["O", 0.4197, 0.3664, 0.8049], ["O", 0.6848, 0.8964, 0.8666], ["Y", 0.3658, 0.7537, 0.7269], ["O", 0.3132, 0.5584, 0.7024], ["Si", 0.6836, 0.5838, 0.8517], ["N", 0.1179, 0.7371, 0.8361], ["N", 0.6725, 0.8563, 0.634], ["O", 0.1425, 0.3009, 0.7259], ["O", 0.7458, 0.9853, 0.9201], ["O", 0.1204, 0.7727, 0.6341], ["O", 0.7589, 0.7537, 0.9086], ["Si", 0.0275, 0.5324, 0.9256], ["O", 0.4816, 0.4776, 0.9636], ["Y", 0.1733, 0.5673, 0.6645], ["Si", 0.0535, 0.156, 0.8697], ["Si", 0.3084, 0.4131, 0.7143], ["O", 0.4322, 0.4528, 0.7389], ["O", 0.8107, 0.761, 0.8498], ["O", 0.1902, 0.576, 0.9116], ["O", 0.0241, 0.3683, 0.6848], ["Y", 0.7248, 0.5046, 0.9262], ["O", 0.6698, 0.8482, 0.9674], ["O", 0.7014, 0.6764, 0.7719], ["Y", 0.4291, 0.306, 0.8797], ["Y", 0.0634, 0.9853, 0.7669], ["O", 0.4131, 0.9374, 0.8233], ["O", 0.2389, 0.0268, 0.7996], ["O", 0.3406, 0.3382, 0.6868], ["Si", 0.1547, 0.8744, 0.6995], ["O", 0.3418, 0.1837, 0.6346], ["O", 0.3478, 0.8576, 0.9171], ["O", 0.0897, 0.3613, 0.8159], ["O", 0.8255, 0.2015, 0.8029], ["Si", 0.5157, 0.841, 0.6491], ["Y", 0.318, 0.4673, 0.8274], ["Si", 0.9729, 0.194, 0.8081], ["Y", 0.7116, 0.9988, 0.7201], ["O", 0.1909, 0.3402, 0.9643], ["O", 0.8522, 0.0355, 0.6801], ["O", 0.5431, 0.2717, 0.9139], ["O", 0.8315, 0.1498, 0.6318], ["O", 0.9383, 0.8245, 0.8004], ["O", 0.5872, 0.206, 0.6845], ["O", 0.9744, 0.0046, 0.6321], ["Si", 0.5718, 0.3756, 0.8021], ["O", 0.9934, 0.4729, 0.6318], ["O", 0.0579, 0.5004, 0.7358], ["O", 0.6718, 0.4803, 0.7132], ["O", 0.3695, 0.6938, 0.6338], ["O", 0.8283, 0.9361, 0.7514], ["O", 0.7074, 0.1704, 0.8772], ["Si", 0.2835, 0.7637, 0.8335], ["O", 0.3275, 0.3446, 0.9157], ["O", 0.0181, 0.8456, 0.6768], ["N", 0.2833, 0.0417, 0.6928], ["N", 0.7185, 0.525, 0.8185], ["Si", 0.3312, 0.3371, 0.9496], ["O", 0.1932, 0.8534, 0.9638], ["Y", 0.9145, 0.5888, 0.7285], ["O", 0.9991, 0.6621, 0.9149], ["Si", 0.7827, 0.8937, 0.8382], ["O", 0.8378, 0.6739, 0.6329], ["O", 0.3264, 0.0896, 0.8533], ["O", 0.8131, 0.1424, 0.9654], ["Si", 0.6681, 0.8302, 0.9001], ["O", 0.518, 0.5516, 0.8535], ["Si", 0.3387, 0.8508, 0.9521], ["Y", 0.1711, 0.1462, 0.6649], ["O", 0.0515, 0.0176, 0.8862], ["O", 0.3449, 0.7351, 0.8647], ["O", 0.3249, 0.1899, 0.9642], ["Si", 0.9699, 0.7073, 0.6548], ["O", 0.2008, 0.7494, 0.6948], ["O", 0.558, 0.8096, 0.7524], ["O", 0.9155, 0.4094, 0.8538], ["O", 0.516, 0.5088, 0.633], ["Si", 0.0161, 0.3469, 0.7206], ["Si", 0.3732, 0.072, 0.821], ["Si", 0.8017, 0.9923, 0.9534], ["O", 0.0714, 0.8318, 0.7313], ["Si", 0.6924, 0.8282, 0.7734], ["O", 0.9792, 0.2354, 0.8861], ["Si", 0.8172, 0.6569, 0.7923], ["Y", 0.6565, 0.1738, 0.9276], ["N", 0.9425, 0.0672, 0.8379], ["Y", 0.9845, 0.8432, 0.9283], ["O", 0.9594, 0.004, 0.9625], ["O", 0.9229, 0.568, 0.6762], ["O", 0.282, 0.6461, 0.8106], ["O", 0.9097, 0.5947, 0.7756], ["N", 0.8418, 0.6808, 0.9607]]}, "structure_after_r2scan": {"lattice_angstrom": [[9.228, 5.328, 0.0], [-9.228, 5.328, 0.0], [0.0, 0.0, 45.855]], "sites_fractional": [["Si", 0.9983, 0.4936, 0.5975], ["Si", 0.158, 0.8207, 0.5988], ["Si", 0.9988, 0.9995, 0.5953], ["Si", 0.1683, 0.3343, 0.5993], ["Si", 0.3405, 0.6685, 0.596], ["Si", 0.3335, 0.1662, 0.5996], ["Si", 0.5007, 0.4989, 0.5988], ["Si", 0.6684, 0.833, 0.596], ["Si", 0.4991, 0.9954, 0.5985], ["Si", 0.6669, 0.3338, 0.5978], ["Si", 0.8316, 0.6647, 0.5971], ["Si", 0.8337, 0.1648, 0.5961], ["C", 0.1682, 0.6622, 0.5843], ["C", 0.3295, 0.9944, 0.5868], ["C", 0.1678, 0.1664, 0.5847], ["C", 0.3347, 0.4995, 0.5842], ["C", 0.5025, 0.8341, 0.5826], ["C", 0.4992, 0.331, 0.5844], ["C", 0.6667, 0.6654, 0.584], ["C", 0.8336, 0.9993, 0.5824], ["C", 0.6653, 0.1645, 0.5848], ["C", 0.8341, 0.4994, 0.5838], ["C", 0.9993, 0.832, 0.5839], ["C", 0.9999, 0.3298, 0.5837], ["Si", 0.167, 0.6657, 0.5429], ["Si", 0.3323, 0.9988, 0.5438], ["Si", 0.1673, 0.1672, 0.5431], ["Si", 0.3334, 0.4996, 0.543], ["Si", 0.5004, 0.8335, 0.5421], ["Si", 0.4996, 0.3329, 0.5432], ["Si", 0.6664, 0.666, 0.5428], ["Si", 0.8333, 1.0, 0.5418], ["Si", 0.6661, 0.1662, 0.543], ["Si", 0.8332, 0.4997, 0.5428], ["Si", 0.0002, 0.8331, 0.5426], ["Si", 0.0002, 0.3327, 0.5427], ["C", 0.1667, 0.5, 0.5291], ["C", 0.3333, 0.8333, 0.5291], ["C", 0.1667, 1.0, 0.5291], ["C", 0.3333, 0.3333, 0.5291], ["C", 0.5, 0.6667, 0.5291], ["C", 0.5, 0.1667, 0.5291], ["C", 0.6667, 0.5, 0.5291], ["C", 0.8333, 0.8333, 0.5291], ["C", 0.6667, 1.0, 0.5291], ["C", 0.8333, 0.3333, 0.5291], ["C", 0.0, 0.6667, 0.5291], ["C", 0.0, 0.1667, 0.5291], ["Si", 0.1667, 0.5, 0.4878], ["Si", 0.3333, 0.8333, 0.4878], ["Si", 0.1667, 1.0, 0.4878], ["Si", 0.3333, 0.3333, 0.4878], ["Si", 0.5, 0.6667, 0.4878], ["Si", 0.5, 0.1667, 0.4878], ["Si", 0.6667, 0.5, 0.4878], ["Si", 0.8333, 0.8333, 0.4878], ["Si", 0.6667, 1.0, 0.4878], ["Si", 0.8333, 0.3333, 0.4878], ["Si", 0.0, 0.6667, 0.4878], ["Si", 0.0, 0.1667, 0.4878], ["C", 0.1667, 0.6667, 0.4741], ["C", 0.3333, 0.0, 0.4741], ["C", 0.1667, 0.1667, 0.4741], ["C", 0.3333, 0.5, 0.4741], ["C", 0.5, 0.8333, 0.4741], ["C", 0.5, 0.3333, 0.4741], ["C", 0.6667, 0.6667, 0.4741], ["C", 0.8333, 0.0, 0.4741], ["C", 0.6667, 0.1667, 0.4741], ["C", 0.8333, 0.5, 0.4741], ["C", 0.0, 0.8333, 0.4741], ["C", 0.0, 0.3333, 0.4741], ["Si", 0.1667, 0.6667, 0.4329], ["Si", 0.3333, 0.0, 0.4329], ["Si", 0.1667, 0.1667, 0.4329], ["Si", 0.3333, 0.5, 0.4329], ["Si", 0.5, 0.8333, 0.4329], ["Si", 0.5, 0.3333, 0.4329], ["Si", 0.6667, 0.6667, 0.4329], ["Si", 0.8333, 0.0, 0.4329], ["Si", 0.6667, 0.1667, 0.4329], ["Si", 0.8333, 0.5, 0.4329], ["Si", 0.0, 0.8333, 0.4329], ["Si", 0.0, 0.3333, 0.4329], ["C", 1.0, 0.5, 0.4193], ["C", 0.1667, 0.8333, 0.4193], ["C", 0.0, 0.0, 0.4193], ["C", 0.1667, 0.3333, 0.4193], ["C", 0.3333, 0.6667, 0.4193], ["C", 0.3333, 0.1667, 0.4193], ["C", 0.5, 0.5, 0.4193], ["C", 0.6667, 0.8333, 0.4193], ["C", 0.5, 1.0, 0.4193], ["C", 0.6667, 0.3333, 0.4193], ["C", 0.8333, 0.6667, 0.4193], ["C", 0.8333, 0.1667, 0.4193], ["Si", 1.0, 0.5, 0.378], ["Si", 0.1667, 0.8333, 0.378], ["Si", 0.0, 0.0, 0.378], ["Si", 0.1667, 0.3333, 0.378], ["Si", 0.3333, 0.6667, 0.378], ["Si", 0.3333, 0.1667, 0.378], ["Si", 0.5, 0.5, 0.378], ["Si", 0.6667, 0.8333, 0.378], ["Si", 0.5, 1.0, 0.378], ["Si", 0.6667, 0.3333, 0.378], ["Si", 0.8333, 0.6667, 0.378], ["Si", 0.8333, 0.1667, 0.378], ["C", 0.1667, 0.6667, 0.3642], ["C", 0.3333, 0.0, 0.3642], ["C", 0.1667, 0.1667, 0.3642], ["C", 0.3333, 0.5, 0.3642], ["C", 0.5, 0.8333, 0.3642], ["C", 0.5, 0.3333, 0.3642], ["C", 0.6667, 0.6667, 0.3642], ["C", 0.8333, 0.0, 0.3642], ["C", 0.6667, 0.1667, 0.3642], ["C", 0.8333, 0.5, 0.3642], ["C", 0.0, 0.8333, 0.3642], ["C", 0.0, 0.3333, 0.3642], ["H", 0.1667, 0.6667, 0.3409], ["H", 0.3333, 0.0, 0.3409], ["H", 0.1667, 0.1667, 0.3409], ["H", 0.3333, 0.5, 0.3409], ["H", 0.5, 0.8333, 0.3409], ["H", 0.5, 0.3333, 0.3409], ["H", 0.6667, 0.6667, 0.3409], ["H", 0.8333, 0.0, 0.3409], ["H", 0.6667, 0.1667, 0.3409], ["H", 0.8333, 0.5, 0.3409], ["H", 0.0, 0.8333, 0.3409], ["H", 0.0, 0.3333, 0.3409], ["Si", 0.0017, 0.5043, 0.9972], ["Si", 0.1663, 0.8365, 0.0006], ["Si", 0.995, 0.0012, 0.0005], ["Si", 0.1681, 0.3356, 0.9996], ["Si", 0.3329, 0.6717, 0.0011], ["Si", 0.3328, 0.171, 0.9999], ["Si", 0.4996, 0.4992, 0.9996], ["Si", 0.6632, 0.8308, 0.003], ["Si", 0.5001, 0.0027, 0.0019], ["Si", 0.6708, 0.3372, 0.9989], ["Si", 0.8338, 0.6676, 0.9964], ["Si", 0.8306, 0.1663, 0.0014], ["C", 0.1648, 0.6687, 0.0136], ["C", 0.3331, 0.0037, 0.0137], ["C", 0.1636, 0.1669, 0.0135], ["C", 0.3336, 0.5037, 0.0132], ["C", 0.4991, 0.8357, 0.0151], ["C", 0.5014, 0.3343, 0.0136], ["C", 0.6652, 0.6647, 0.0133], ["C", 0.8317, 0.0008, 0.0152], ["C", 0.6662, 0.1682, 0.0138], ["C", 0.8362, 0.5027, 0.0127], ["C", 0.0001, 0.8369, 0.0125], ["C", 0.9998, 0.3352, 0.0118], ["Si", 0.1653, 0.6665, 0.0547], ["Si", 0.3331, 0.001, 0.055], ["Si", 0.1658, 0.1662, 0.0548], ["Si", 0.3336, 0.5009, 0.0546], ["Si", 0.4996, 0.8335, 0.0557], ["Si", 0.5008, 0.3338, 0.0546], ["Si", 0.6662, 0.6651, 0.0545], ["Si", 0.8336, 0.0003, 0.0557], ["Si", 0.6665, 0.1671, 0.0551], ["Si", 0.8341, 0.5008, 0.0538], ["Si", 0.9999, 0.8337, 0.0543], ["Si", 0.9999, 0.334, 0.0542], ["C", 0.1667, 0.5, 0.0685], ["C", 0.3333, 0.8333, 0.0685], ["C", 0.1667, 1.0, 0.0685], ["C", 0.3333, 0.3333, 0.0685], ["C", 0.5, 0.6667, 0.0685], ["C", 0.5, 0.1667, 0.0685], ["C", 0.6667, 0.5, 0.0685], ["C", 0.8333, 0.8333, 0.0685], ["C", 0.6667, 1.0, 0.0685], ["C", 0.8333, 0.3333, 0.0685], ["C", 0.0, 0.6667, 0.0685], ["C", 0.0, 0.1667, 0.0685], ["Si", 0.1667, 0.5, 0.1098], ["Si", 0.3333, 0.8333, 0.1098], ["Si", 0.1667, 1.0, 0.1098], ["Si", 0.3333, 0.3333, 0.1098], ["Si", 0.5, 0.6667, 0.1098], ["Si", 0.5, 0.1667, 0.1098], ["Si", 0.6667, 0.5, 0.1098], ["Si", 0.8333, 0.8333, 0.1098], ["Si", 0.6667, 1.0, 0.1098], ["Si", 0.8333, 0.3333, 0.1098], ["Si", 0.0, 0.6667, 0.1098], ["Si", 0.0, 0.1667, 0.1098], ["C", 0.1667, 0.6667, 0.1236], ["C", 0.3333, 0.0, 0.1236], ["C", 0.1667, 0.1667, 0.1236], ["C", 0.3333, 0.5, 0.1236], ["C", 0.5, 0.8333, 0.1236], ["C", 0.5, 0.3333, 0.1236], ["C", 0.6667, 0.6667, 0.1236], ["C", 0.8333, 0.0, 0.1236], ["C", 0.6667, 0.1667, 0.1236], ["C", 0.8333, 0.5, 0.1236], ["C", 0.0, 0.8333, 0.1236], ["C", 0.0, 0.3333, 0.1236], ["Si", 0.1667, 0.6667, 0.1647], ["Si", 0.3333, 0.0, 0.1647], ["Si", 0.1667, 0.1667, 0.1647], ["Si", 0.3333, 0.5, 0.1647], ["Si", 0.5, 0.8333, 0.1647], ["Si", 0.5, 0.3333, 0.1647], ["Si", 0.6667, 0.6667, 0.1647], ["Si", 0.8333, 0.0, 0.1647], ["Si", 0.6667, 0.1667, 0.1647], ["Si", 0.8333, 0.5, 0.1647], ["Si", 0.0, 0.8333, 0.1647], ["Si", 0.0, 0.3333, 0.1647], ["C", 1.0, 0.5, 0.1783], ["C", 0.1667, 0.8333, 0.1783], ["C", 0.0, 0.0, 0.1783], ["C", 0.1667, 0.3333, 0.1783], ["C", 0.3333, 0.6667, 0.1783], ["C", 0.3333, 0.1667, 0.1783], ["C", 0.5, 0.5, 0.1783], ["C", 0.6667, 0.8333, 0.1783], ["C", 0.5, 1.0, 0.1783], ["C", 0.6667, 0.3333, 0.1783], ["C", 0.8333, 0.6667, 0.1783], ["C", 0.8333, 0.1667, 0.1783], ["Si", 1.0, 0.5, 0.2196], ["Si", 0.1667, 0.8333, 0.2196], ["Si", 0.0, 0.0, 0.2196], ["Si", 0.1667, 0.3333, 0.2196], ["Si", 0.3333, 0.6667, 0.2196], ["Si", 0.3333, 0.1667, 0.2196], ["Si", 0.5, 0.5, 0.2196], ["Si", 0.6667, 0.8333, 0.2196], ["Si", 0.5, 1.0, 0.2196], ["Si", 0.6667, 0.3333, 0.2196], ["Si", 0.8333, 0.6667, 0.2196], ["Si", 0.8333, 0.1667, 0.2196], ["C", 0.1667, 0.6667, 0.2334], ["C", 0.3333, 0.0, 0.2334], ["C", 0.1667, 0.1667, 0.2334], ["C", 0.3333, 0.5, 0.2334], ["C", 0.5, 0.8333, 0.2334], ["C", 0.5, 0.3333, 0.2334], ["C", 0.6667, 0.6667, 0.2334], ["C", 0.8333, 0.0, 0.2334], ["C", 0.6667, 0.1667, 0.2334], ["C", 0.8333, 0.5, 0.2334], ["C", 0.0, 0.8333, 0.2334], ["C", 0.0, 0.3333, 0.2334], ["H", 0.1667, 0.6667, 0.2567], ["H", 0.3333, 0.0, 0.2567], ["H", 0.1667, 0.1667, 0.2567], ["H", 0.3333, 0.5, 0.2567], ["H", 0.5, 0.8333, 0.2567], ["H", 0.5, 0.3333, 0.2567], ["H", 0.6667, 0.6667, 0.2567], ["H", 0.8333, 0.0, 0.2567], ["H", 0.6667, 0.1667, 0.2567], ["H", 0.8333, 0.5, 0.2567], ["H", 0.0, 0.8333, 0.2567], ["H", 0.0, 0.3333, 0.2567], ["O", 0.6873, 0.4738, 0.8778], ["Y", 0.8076, 0.3073, 0.6665], ["Y", 0.0103, 0.5013, 0.8163], ["Y", 0.0852, 0.8999, 0.8425], ["Si", 0.8311, 0.9987, 0.6466], ["O", 0.5001, 0.9711, 0.6344], ["O", 0.8275, 0.2171, 0.7212], ["O", 0.5496, 0.1966, 0.8133], ["O", 0.0681, 0.1349, 0.7849], ["O", 0.4454, 0.1931, 0.734], ["O", 0.1721, 0.3441, 0.6344], ["Si", 0.5321, 0.3655, 0.7386], ["O", 0.4911, 0.9771, 0.7242], ["O", 0.4987, 0.7234, 0.9096], ["Y", 0.5236, 0.3648, 0.6649], ["Si", 0.866, 0.283, 0.8821], ["Si", 0.3417, 0.7052, 0.9008], ["O", 0.2112, 0.258, 0.8579], ["O", 0.6711, 0.3362, 0.6333], ["Y", 0.682, 0.0851, 0.8332], ["O", 0.6295, 0.3833, 0.7673], ["O", 0.3384, 0.7056, 0.9657], ["O", 0.6821, 0.3302, 0.9641], ["N", 0.8759, 0.3719, 0.9134], ["N", 0.6876, 0.8515, 0.8072], ["Si", 0.4502, 0.0886, 0.7084], ["O", 0.5198, 0.8231, 0.683], ["O", 0.4837, 0.9907, 0.9648], ["O", 0.0263, 0.5122, 0.9618], ["O", 0.4236, 0.3457, 0.8048], ["O", 0.6809, 0.8759, 0.8664], ["Y", 0.3739, 0.7385, 0.7246], ["O", 0.3105, 0.5309, 0.7034], ["Si", 0.6822, 0.5689, 0.8515], ["N", 0.1221, 0.7211, 0.8392], ["N", 0.6741, 0.8562, 0.6338], ["O", 0.1208, 0.2811, 0.728], ["O", 0.7556, 0.9732, 0.9196], ["O", 0.1171, 0.7745, 0.6337], ["O", 0.7561, 0.7356, 0.9082], ["Si", 0.0268, 0.5224, 0.9255], ["O", 0.4799, 0.4736, 0.9637], ["Y", 0.1871, 0.5268, 0.6621], ["Si", 0.0494, 0.1401, 0.8694], ["Si", 0.2886, 0.3802, 0.7164], ["O", 0.4076, 0.4126, 0.7418], ["O", 0.8112, 0.7453, 0.8497], ["O", 0.1917, 0.5671, 0.9126], ["O", 0.0168, 0.3511, 0.6843], ["Y", 0.7238, 0.4982, 0.9262], ["O", 0.6701, 0.8467, 0.9675], ["O", 0.725, 0.6674, 0.7691], ["Y", 0.4272, 0.2935, 0.8797], ["Y", 0.0754, 0.9655, 0.7662], ["O", 0.4236, 0.9237, 0.8252], ["O", 0.2499, 0.003, 0.7986], ["O", 0.3147, 0.298, 0.6893], ["Si", 0.1502, 0.8388, 0.7], ["O", 0.3316, 0.1722, 0.6354], ["O", 0.3487, 0.8496, 0.9172], ["O", 0.0877, 0.3439, 0.8153], ["O", 0.8298, 0.1706, 0.7977], ["Si", 0.5158, 0.8365, 0.6485], ["Y", 0.3174, 0.4459, 0.826], ["Si", 0.9781, 0.1741, 0.807], ["Y", 0.7171, 0.9838, 0.7197], ["O", 0.1908, 0.3366, 0.9643], ["O", 0.8617, 0.0187, 0.6805], ["O", 0.5392, 0.2626, 0.9146], ["O", 0.8339, 0.1484, 0.6331], ["O", 0.9494, 0.8113, 0.8009], ["O", 0.5747, 0.1913, 0.6845], ["O", 0.9758, 0.0004, 0.6318], ["Si", 0.5778, 0.3608, 0.8015], ["O", 0.9942, 0.4819, 0.6329], ["O", 0.036, 0.4801, 0.7354], ["O", 0.6436, 0.4542, 0.7123], ["O", 0.372, 0.6919, 0.6328], ["O", 0.84, 0.9303, 0.7514], ["O", 0.6992, 0.1421, 0.881], ["Si", 0.2902, 0.751, 0.8353], ["O", 0.3276, 0.3391, 0.9154], ["O", 0.0196, 0.8296, 0.6774], ["N", 0.2769, 0.0109, 0.6954], ["N", 0.7184, 0.5124, 0.8183], ["Si", 0.3305, 0.3332, 0.9494], ["O", 0.1927, 0.8499, 0.9637], ["Y", 0.8845, 0.5588, 0.7311], ["O", 0.0003, 0.654, 0.9153], ["Si", 0.7786, 0.8749, 0.8378], ["O", 0.8368, 0.6687, 0.633], ["O", 0.3317, 0.0788, 0.8524], ["O", 0.8129, 0.1363, 0.965], ["Si", 0.6693, 0.8172, 0.9002], ["O", 0.5151, 0.5327, 0.8533], ["Si", 0.3371, 0.8453, 0.9521], ["Y", 0.1587, 0.0954, 0.6679], ["O", 0.0508, 0.0035, 0.886], ["O", 0.3513, 0.7219, 0.8661], ["O", 0.3247, 0.1868, 0.9643], ["Si", 0.9661, 0.6903, 0.6547], ["O", 0.2025, 0.7225, 0.6923], ["O", 0.567, 0.7881, 0.7504], ["O", 0.8766, 0.3445, 0.8494], ["O", 0.5069, 0.5016, 0.6337], ["Si", 0.0002, 0.3312, 0.7199], ["Si", 0.3823, 0.0558, 0.8208], ["Si", 0.8048, 0.9871, 0.9532], ["O", 0.0641, 0.7939, 0.7314], ["Si", 0.7024, 0.8132, 0.7721], ["O", 0.9808, 0.2231, 0.8867], ["Si", 0.8272, 0.6447, 0.7931], ["Y", 0.6507, 0.1645, 0.9285], ["N", 0.9338, 0.0528, 0.8384], ["Y", 0.9834, 0.8344, 0.9281], ["O", 0.961, 0.998, 0.963], ["O", 0.9011, 0.554, 0.6778], ["O", 0.2811, 0.6289, 0.8127], ["O", 0.9182, 0.576, 0.7783], ["N", 0.8409, 0.6753, 0.9607]]}, "definitions": "The barrier for holes is the channel's valence edge less the insulator's, and that for electrons is the insulator's conduction edge less the channel's. By our own rule, the glass's valence edge passes over one filled level for every 20 anions, which in oxides usually puts it 0.2 to 0.7 eV under the highest, and with nitrogen can put it further. Its conduction edge passes over up to as many empty levels that are spread over fewer than ten atoms.", "run_times": ["r²SCAN and HSE06 on the channel's crystal (8 atoms): 8 s on 16 vCPUs (Intel Xeon).", "melt, quench and vibrations of the glass with PET-MAD, 6 runs (109 atoms): 1,923 to 4,652 s each on 4 vCPUs (AMD EPYC).", "r²SCAN relaxation of the glass in the DFT code, 6 runs (109 atoms): 134 to 422 s each on 16 vCPUs (AMD EPYC, Intel Xeon).", "levels of the glass in the DFT code, once with HSE06 and twice with dielectric-dependent PBE0, 6 runs (109 atoms): 212 to 875 s each on 16 vCPUs (AMD EPYC, Intel Xeon).", "melt and quench of the insulator on the channel with PET-MAD, 10 runs (288 atoms): 916 to 1,949 s each on 16 vCPUs (AMD EPYC, Intel Xeon).", "r²SCAN relaxation of the stack in the DFT code, 10 runs (384 atoms): 210 to 417 s each on 16 vCPUs (AMD EPYC, Intel Xeon)."]}